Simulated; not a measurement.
{"material": "amorphous Ge₀.₉Zr₀.₁O₂ on 4H-SiC", "family": "amorphous insulators on GaN and silicon carbide", "design": {"channel": "4H-SiC", "host": "Ge", "guest": "Zr", "share": 0.1, "nitrogen": 0}, "what": "one cell of amorphous Ge₀.₉Zr₀.₁O₂", "formula": "Zr4Ge34O76", "method": "Quenched from the melt with the learned potential PET-MAD, which also gave the vibrations, and relaxed with its cell in r²SCAN (our DFT code). The gap with vibrations is from one snapshot, so its difference from the gap at rest is noisy. A gap is at Γ. It passes over one filled level for every 20 anions, and up to as many empty ones that are spread over fewer than ten atoms. The optical permittivity is from r²SCAN in VASP.", "check_against_measurements": {"summary": "Barriers for holes were compared with 18 photoemission values from three groups, mostly of simple oxides on GaN. A change of insulator within one group's values was 0.63 eV off, against 1.03 eV for predicting no change, but among the metal oxides alone it was hardly better than predicting no change. Barriers for electrons failed the same check (1.6 eV off, no better than no change), and oxynitrides, the interface's own dipole and the other properties are unchecked.", "properties": {"barrier for holes": {"bar": "missed, with an error in a change of 0.63 eV, where 0.5 was allowed and predicting no change gives 1.03", "least_change_taken_as_resolved": "0.65 eV"}}, "failed": {"barrier for electrons": "an error in a change of 1.63 eV, against a bar of 0.50 and 1.60 for predicting no change"}}, "known_limit": "Against 12 measured cases on GaN and SiC, ten of this method's conduction edges were within about 0.8 eV, as often high as low. MgO's was about 3 eV too low, and that of an oxide of Al and Ti 1.5 eV too high. So a change in the barrier for electrons between insulators was no better than predicting none.", "caveats": ["By our own rule, a cell is partly crystallised if its cations' strongest Bragg peak is over half a perfect crystal's. Glassy ones have 0.15 to 0.4 of it, and some lie between.", "The hybrid's gaps of these glasses can miss those of real films by about 2 eV either way. Silica's is 9.9 eV against a measured 8.9 (Afanas'ev and Stesmans, 2000), and MgO's barriers on GaN are 2.3 eV for holes and 0.1 for electrons, against a measured 1.2 and 2.8 (Supardan and colleagues, 2019)."], "quench_ps": 15.0, "partly_crystallised": false, "density_g_cm3": 3.43, "optical_permittivity_zz": 2.536, "gap_ev": {"r2scan": 4.063, "hse06": 5.252, "dielectric_dependent_pbe0": 7.543, "dielectric_dependent_pbe0_with_vibrations": 6.943}, "cations": {"Ge": {"anions_around": 4.0, "median_bond_angstrom": 1.747}, "Zr": {"anions_around": 4.5, "median_bond_angstrom": 1.966}}, "largest_force_left_ev_angstrom": 0.026, "structure_from_learned_potential": {"lattice_angstrom": [[12.472, 0.0, 0.0], [0.0, 12.472, 0.0], [0.0, 0.0, 12.472]], "sites_fractional": [["O", 0.4365, 0.217, 0.4458], ["Ge", 0.9544, 0.2908, 0.0622], ["O", 0.5814, 0.3829, 0.1938], ["O", 0.2919, 0.2955, 0.6175], ["Ge", 0.6899, 0.4474, 0.7417], ["O", 0.4153, 0.8103, 0.5216], ["O", 0.6809, 0.4584, 0.6018], ["O", 0.3185, 0.1202, 0.0183], ["Ge", 0.2831, 0.5663, 0.3772], ["O", 0.1858, 0.9332, 0.9992], ["O", 0.9523, 0.3666, 0.1793], ["Ge", 0.6074, 0.2459, 0.1795], ["O", 0.2617, 0.886, 0.6583], ["Zr", 0.5953, 0.7809, 0.8327], ["O", 0.09, 0.7848, 0.1849], ["O", 0.3073, 0.0245, 0.823], ["Ge", 0.5643, 0.222, 0.7664], ["Ge", 0.1093, 0.2573, 0.8788], ["O", 0.1149, 0.1184, 0.894], ["Zr", 0.9711, 0.6699, 0.6156], ["O", 0.1273, 0.6881, 0.6091], ["O", 0.1658, 0.0185, 0.2722], ["O", 0.5704, 0.7879, 0.3621], ["O", 0.6973, 0.5719, 0.3861], ["O", 0.3384, 0.6678, 0.683], ["Ge", 0.0607, 0.7184, 0.3068], ["O", 0.3257, 0.7368, 0.0644], ["O", 0.5175, 0.2528, 0.64], ["Ge", 0.637, 0.9001, 0.4142], ["O", 0.5243, 0.023, 0.9581], ["O", 0.3178, 0.4443, 0.3172], ["Ge", 0.6773, 0.5743, 0.5244], ["O", 0.685, 0.9028, 0.8721], ["O", 0.8256, 0.4639, 0.7741], ["O", 0.1502, 0.0917, 0.6594], ["O", 0.5963, 0.1725, 0.2967], ["O", 0.6757, 0.8727, 0.5467], ["Ge", 0.4823, 0.4892, 0.8626], ["Zr", 0.0954, 0.1618, 0.5267], ["O", 0.4722, 0.8283, 0.7489], ["O", 0.3805, 0.0805, 0.283], ["Ge", 0.2686, 0.3726, 0.2072], ["Ge", 0.4352, 0.6619, 0.0251], ["O", 0.0943, 0.7046, 0.949], ["Ge", 0.7952, 0.115, 0.0765], ["Ge", 0.7654, 0.7888, 0.6126], ["O", 0.3674, 0.3663, 0.1098], ["O", 0.3938, 0.5855, 0.9112], ["O", 0.9525, 0.6656, 0.7706], ["O", 0.2679, 0.5311, 0.511], ["O", 0.6264, 0.0967, 0.7648], ["Ge", 0.8291, 0.5652, 0.3376], ["O", 0.9865, 0.5192, 0.5595], ["O", 0.0834, 0.3029, 0.0087], ["Ge", 0.4881, 0.4374, 0.1044], ["Ge", 0.2493, 0.1271, 0.3042], ["O", 0.2344, 0.3029, 0.8376], ["O", 0.7973, 0.5678, 0.1997], ["O", 0.9506, 0.9748, 0.2459], ["Ge", 0.3991, 0.2104, 0.5796], ["Ge", 0.4833, 0.7152, 0.4449], ["O", 0.3742, 0.0776, 0.6159], ["Ge", 0.2303, 0.5977, 0.6281], ["Ge", 0.0532, 0.9649, 0.3406], ["O", 0.4697, 0.5737, 0.1298], ["O", 0.5337, 0.4183, 0.9723], ["O", 0.1685, 0.4522, 0.1499], ["O", 0.8527, 0.7805, 0.1781], ["O", 0.2196, 0.2431, 0.23], ["O", 0.0023, 0.2998, 0.7956], ["O", 0.5158, 0.2021, 0.0856], ["O", 0.0134, 0.2976, 0.5117], ["Ge", 0.4895, 0.1156, 0.365], ["Ge", 0.8812, 0.6531, 0.1282], ["O", 0.5474, 0.7272, 0.9762], ["O", 0.7524, 0.9196, 0.3388], ["O", 0.0786, 0.4444, 0.3515], ["O", 0.6594, 0.3216, 0.7926], ["O", 0.7425, 0.1165, 0.9475], ["Ge", 0.9855, 0.6335, 0.9005], ["O", 0.4616, 0.22, 0.8631], ["Ge", 0.9873, 0.4236, 0.4597], ["Ge", 0.2673, 0.0223, 0.6889], ["O", 0.5997, 0.5425, 0.8002], ["Ge", 0.83, 0.9107, 0.2232], ["O", 0.0227, 0.0495, 0.4476], ["Ge", 0.6471, 0.0332, 0.8885], ["O", 0.5483, 0.007, 0.4297], ["O", 0.0659, 0.8336, 0.3911], ["O", 0.0073, 0.596, 0.1757], ["O", 0.1749, 0.6389, 0.3264], ["Ge", 0.9198, 0.3997, 0.855], ["O", 0.7404, 0.2243, 0.1457], ["O", 0.4177, 0.4174, 0.7619], ["Ge", 0.4513, 0.1412, 0.9795], ["O", 0.9377, 0.6602, 0.3673], ["O", 0.7674, 0.9858, 0.1228], ["O", 0.8609, 0.3428, 0.9693], ["O", 0.3982, 0.6453, 0.3608], ["Zr", 0.1767, 0.7874, 0.0535], ["O", 0.7898, 0.6553, 0.5567], ["O", 0.9297, 0.1536, 0.0786], ["Ge", 0.2859, 0.3789, 0.7325], ["O", 0.0111, 0.4959, 0.9018], ["O", 0.2221, 0.1626, 0.4372], ["Ge", 0.047, 0.4631, 0.2155], ["O", 0.8753, 0.6545, 0.9898], ["O", 0.705, 0.7401, 0.7275], ["O", 0.2025, 0.4897, 0.7145], ["Ge", 0.2285, 0.0483, 0.9362], ["O", 0.5522, 0.6349, 0.5395], ["O", 0.8998, 0.8185, 0.6079], ["Ge", 0.3729, 0.8009, 0.655], ["O", 0.8658, 0.4392, 0.3879]]}, "structure_after_r2scan": {"lattice_angstrom": [[12.282, 0.111, -0.059], [0.111, 12.532, 0.316], [-0.059, 0.316, 12.75]], "sites_fractional": [["O", 0.4503, 0.2159, 0.458], ["Ge", 0.952, 0.2867, 0.0645], ["O", 0.5789, 0.3809, 0.1844], ["O", 0.2978, 0.2881, 0.6266], ["Ge", 0.685, 0.458, 0.7428], ["O", 0.3922, 0.8043, 0.5107], ["O", 0.675, 0.4635, 0.6053], ["O", 0.3177, 0.1036, 0.0116], ["Ge", 0.2909, 0.5646, 0.3745], ["O", 0.1725, 0.932, 0.9926], ["O", 0.9432, 0.3685, 0.1707], ["Ge", 0.5935, 0.2431, 0.1722], ["O", 0.2582, 0.8824, 0.6594], ["Zr", 0.5977, 0.7748, 0.8201], ["O", 0.0942, 0.7806, 0.1885], ["O", 0.3052, 0.0151, 0.8205], ["Ge", 0.5673, 0.2291, 0.7798], ["Ge", 0.1095, 0.2608, 0.8821], ["O", 0.1137, 0.1219, 0.8846], ["Zr", 0.978, 0.6556, 0.6172], ["O", 0.1328, 0.6785, 0.5915], ["O", 0.171, 0.0269, 0.2787], ["O", 0.5603, 0.8035, 0.3631], ["O", 0.6951, 0.5899, 0.3893], ["O", 0.3392, 0.661, 0.6814], ["Ge", 0.0662, 0.7237, 0.3131], ["O", 0.3212, 0.7392, 0.0536], ["O", 0.522, 0.248, 0.6519], ["Ge", 0.6462, 0.8956, 0.4182], ["O", 0.548, 0.0353, 0.9831], ["O", 0.3209, 0.4471, 0.3122], ["Ge", 0.6754, 0.5801, 0.5242], ["O", 0.672, 0.9009, 0.8608], ["O", 0.822, 0.4734, 0.7775], ["O", 0.1492, 0.0883, 0.6553], ["O", 0.6001, 0.1826, 0.2969], ["O", 0.6775, 0.862, 0.5501], ["Ge", 0.4764, 0.4949, 0.8596], ["Zr", 0.0893, 0.1586, 0.5235], ["O", 0.4772, 0.8211, 0.7273], ["O", 0.3871, 0.0797, 0.3051], ["Ge", 0.2682, 0.3801, 0.2056], ["Ge", 0.4312, 0.6651, 0.0135], ["O", 0.0862, 0.7024, 0.9557], ["Ge", 0.7933, 0.1079, 0.0844], ["Ge", 0.7753, 0.7816, 0.6151], ["O", 0.3593, 0.3858, 0.103], ["O", 0.3856, 0.5888, 0.907], ["O", 0.9673, 0.6529, 0.7708], ["O", 0.2913, 0.5283, 0.5082], ["O", 0.6437, 0.1112, 0.7855], ["Ge", 0.8245, 0.5815, 0.3327], ["O", 0.9886, 0.5144, 0.5473], ["O", 0.0834, 0.2913, 0.0122], ["Ge", 0.4865, 0.4444, 0.0971], ["Ge", 0.2544, 0.1323, 0.3131], ["O", 0.2372, 0.306, 0.844], ["O", 0.7812, 0.5949, 0.2006], ["O", 0.9559, 0.9674, 0.2506], ["Ge", 0.407, 0.2047, 0.5876], ["Ge", 0.4758, 0.7213, 0.4392], ["O", 0.3786, 0.0711, 0.6189], ["Ge", 0.2396, 0.5897, 0.6177], ["Ge", 0.0602, 0.9663, 0.3439], ["O", 0.4748, 0.5798, 0.1195], ["O", 0.5319, 0.4232, 0.9691], ["O", 0.1604, 0.454, 0.1477], ["O", 0.8583, 0.7989, 0.1506], ["O", 0.2316, 0.2474, 0.2322], ["O", 0.0049, 0.3152, 0.7985], ["O", 0.4793, 0.2014, 0.1052], ["O", 0.0019, 0.294, 0.5048], ["Ge", 0.5014, 0.1208, 0.3743], ["Ge", 0.8745, 0.6642, 0.1217], ["O", 0.5422, 0.7301, 0.9615], ["O", 0.7693, 0.8789, 0.3524], ["O", 0.0729, 0.435, 0.3426], ["O", 0.6546, 0.3343, 0.8004], ["O", 0.782, 0.0678, 0.9564], ["Ge", 0.9797, 0.632, 0.9051], ["O", 0.463, 0.2207, 0.873], ["Ge", 0.9828, 0.4227, 0.4508], ["Ge", 0.2677, 0.0166, 0.6881], ["O", 0.5929, 0.5536, 0.7962], ["Ge", 0.8333, 0.9047, 0.2323], ["O", 0.0233, 0.0462, 0.4462], ["Ge", 0.6605, 0.0289, 0.8989], ["O", 0.5772, 0.0158, 0.434], ["O", 0.0826, 0.8338, 0.3926], ["O", 0.9959, 0.5945, 0.1679], ["O", 0.1688, 0.628, 0.3365], ["Ge", 0.9148, 0.4032, 0.8609], ["O", 0.7108, 0.2197, 0.103], ["O", 0.4196, 0.4192, 0.7627], ["Ge", 0.452, 0.1399, 0.9891], ["O", 0.9347, 0.6735, 0.3563], ["O", 0.7509, 0.0011, 0.166], ["O", 0.8569, 0.3286, 0.9652], ["O", 0.4008, 0.6499, 0.3514], ["Zr", 0.1686, 0.7865, 0.0523], ["O", 0.7919, 0.6497, 0.563], ["O", 0.9243, 0.1547, 0.1048], ["Ge", 0.2893, 0.3727, 0.7332], ["O", 0.9983, 0.4936, 0.9232], ["O", 0.2202, 0.1683, 0.4398], ["Ge", 0.0364, 0.4626, 0.21], ["O", 0.8648, 0.6617, 0.9852], ["O", 0.7245, 0.7364, 0.7344], ["O", 0.2025, 0.4815, 0.7017], ["Ge", 0.2255, 0.0433, 0.9286], ["O", 0.5491, 0.6436, 0.5371], ["O", 0.9119, 0.8062, 0.602], ["Ge", 0.3683, 0.7943, 0.646], ["O", 0.8613, 0.4516, 0.3779]]}, "run_times": ["r²SCAN and HSE06 on the channel's crystal in our DFT code (8 atoms): 8 s on 16 vCPUs (Intel Xeon).", "melt, quench and vibrations of the glass with PET-MAD, 6 runs (114 atoms): 2,086 to 2,244 s each on 4 vCPUs (AMD EPYC).", "r²SCAN relaxation of the glass in our DFT code, 6 runs (114 atoms): 181 to 609 s each on 16 vCPUs (AMD EPYC, Intel Xeon).", "levels of the glass in our DFT code, once with HSE06 and twice with dielectric-dependent PBE0, 6 runs (114 atoms): 412 to 1,887 s each on 16 vCPUs (AMD EPYC, Intel Xeon).", "melt and quench of the insulator on the channel with PET-MAD, 10 runs (285 atoms): 617 to 4,055 s each on 16 vCPUs (AMD EPYC, Intel Xeon).", "r²SCAN relaxation of the stack in our DFT code, 10 runs (381 atoms): 232 to 608 s each on 16 vCPUs (Intel Xeon)."]}